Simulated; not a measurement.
{"formula": "Hf5SnSb2", "space_group": "I4/mcm", "property": "relaxed structure and formation energy", "method": {"name": "r²SCAN", "program": "dft", "known_error": "On compounds other than oxides and halides in our tests, it missed measured formation enthalpies by 0.06 eV per atom and volumes by 1.6% on average. Its competing phases and elements may have used any of our builds. Put on one zero, their energies agreed within 0.13 meV per atom in nine of ten, but about one magnetic run in fifty ended in another state."}, "notes": ["A learned potential took the relaxation's first steps, and DFT finished it. No distortion of lower symmetry was looked for, except any that an order of spins or orbitals brings, so the crystal may be unstable against one.", "The values with spin–orbit coupling rest on a further run, with no atom moved. All the others leave it out.", "The hull is built from a list of measured and predicted phases of these elements, in the same method. Most of those were relaxed by a learned potential and then loosely by DFT, which in a few left the potential's cell as it was.", "In our tests the cohesive energies of 22 transition metals missed by 0.4 eV per atom on average, and a compound carries its elements' errors in proportion.", "The states at the Fermi level are averaged over about 0.1 eV.", "A label such as Hf1 counts that element's sites, in the structure's order.", "The formation energy is relative to hcp Hf, grey Sn and rhombohedral Sb.", "Our list of phases has no other structure of this formula, so none was compared.", "r²SCAN puts grey tin, the reference for Sn, about 0.1 eV per atom too far below white tin, the metal (against the real difference in Mehl et al., arXiv:2010.07168). So a metal's formation energy can be about 0.1 eV too high for each Sn atom, as our fit to measured intermetallics also finds, with a wide scatter. That changes its energy above the hull only where elemental Sn is a competing phase."], "structure": {"cell": {"a": 11.021, "c": 5.667}, "sites": [["Hf", "4b", 0, 0.5, 0.25], ["Hf", "16k", 0.0754, 0.2242, 0], ["Sn", "4a", 0, 0, 0.25], ["Sb", "8h", 0.1653, 0.6653, 0]], "relaxed_in": "r²SCAN", "before_relaxation": {"source": "a guess, made by putting other elements into another crystal's structure, and relaxing or resizing it with learned potentials", "space_group": "I4/mcm", "cell": {"a": 11.023, "c": 5.645}, "sites": [["Hf", "4b", 0, 0.5, 0.25], ["Hf", "16k", 0.0771, 0.2242, 0], ["Sn", "4a", 0, 0, 0.25], ["Sb", "8h", 0.1646, 0.6646, 0]]}}, "values": {"formation_energy_eV_per_atom": -0.51, "energy_above_hull_meV_per_atom": 6, "cohesive_energy_eV_per_atom": 5.53, "band_gap_eV": 0.0, "states_at_fermi_level_per_eV_per_atom": 0.58, "unenhanced_sommerfeld_coefficient_mJ_per_K2_per_mol_of_atoms": 1.36, "density_g_per_cm3": 12.11, "volume_Å3_per_atom": 21.51, "magnetic_order": "none", "formation_energy_with_spin_orbit_eV_per_atom": -0.513, "band_gap_with_spin_orbit_eV": 0.0, "states_at_fermi_level_with_spin_orbit_per_eV_per_atom": 0.62, "dimensions_of_bonding": 3, "is_polar": false, "nearest_neighbours_Å": {"Hf–Hf": 2.83, "Sn–Sn": 2.83, "Hf–Sb": 2.92}, "neighbours": {"Hf1": "10 Hf (2 at 2.83 and 8 at 3.45 Å) and 4 Sb at 2.94 Å", "Hf2": "4 Sb (1 at 2.92, 1 at 2.93 and 2 at 3.24 Å), 2 Sn at 2.97 Å and 9 Hf at 3.12 to 3.69 Å", "Sn": "2 Sn at 2.83 Å and 8 Hf at 2.97 Å", "Sb": "10 Hf at 2.92 to 3.24 Å"}, "shortest_distances_of_other_pairs_Å": {"Sb–Sb": 3.87}, "lowest_mixture_of_other_formulas": [{"formula": "Hf5Sb3", "space_group": "I4/mcm", "share_of_atoms": 0.667, "formation_energy_eV_per_atom": -0.557, "structure_is_by_analogy": true}, {"formula": "Hf5Sn3", "space_group": "P6_3/mcm", "share_of_atoms": 0.333, "formation_energy_eV_per_atom": -0.433, "structure_is_from": "the Materials Project"}], "energy_above_that_mixture_meV_per_atom": 6}, "notes_on_the_results": {"notes": ["The relaxed crystal is itself among the listed phases, one built by analogy with a form of Hf₅MnSb₂.", "No lower state came from starting with parallel or opposed spins."]}, "run_times": {"relaxation_and_ground_state": ["The learned potential PET-MAD, first guess at the structure, which DFT may not use (16 atoms): 10 s on 4 vCPUs (Intel Xeon).", "r²SCAN single point, 6 runs (16 atoms): from 9 s (96 k-points, light settings) to 28 s (24 k-points, spin-polarised) on 4 vCPUs (AMD EPYC), summing to 2.0 min.", "r²SCAN single point, 5 runs: from 17 s to 35 s (both of those: 16 atoms, 96 k-points, spin-polarised, light settings) on 16 vCPUs, summing to 2.1 min.", "r²SCAN relaxation (16 atoms, 160 k-points, 4 steps): 18 s on 16 vCPUs (Intel Xeon).", "r²SCAN single point with band energies (16 atoms, 160 k-points, bands at 82 k-points): 57 s on 16 vCPUs (Intel Xeon).", "r²SCAN single point with density of states (16 atoms, 81 k-points, 648-point k-mesh for the density of states): 18 s on 16 vCPUs (Intel Xeon).", "r²SCAN+SOC single point with density of states (16 atoms, 81 k-points, 648-point k-mesh for the density of states): 86 s on 16 vCPUs (Intel Xeon).", "Together these used 90 vCPU-minutes."]}}